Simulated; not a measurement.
{"formula": "MgTi23O40", "space_group": "Cm", "property": "magnetic ground state among collinear orders", "method": {"name": "r²SCAN+U (U = 1.4 eV on Ti)", "program": "dft", "known_error": "On oxides and halides with a U in our tests, it told rightly whether a magnet has a net moment or is an antiferromagnet in 158 of 184, missed measured ordered moments by 0.3 μB on average, and gave an order to 10 of 11 that really have none. Its competing phases and elements may have used one too. Put on one zero, their energies agreed within 0.13 meV per atom in nine of ten, but about one magnetic run in fifty ended in another state."}, "notes": ["The moments are spins alone, and a site's is that within a sphere whose radius is about 0.4 of its atom's shortest bond.", "A label such as Ti1 counts that element's sites, in the structure's order.", "A U can give moments to a compound with one d electron that really has none, as it does the metal SrVO₃, and VO₂, whose ions really pair."], "caution": "Some of these results are doubtful; see the notes after them.", "structure": {"cell": {"a": 10.607, "b": 19.983, "c": 7.658, "beta": 111.13}, "sites": [["Mg", "2a", -0.0085, 0, -0.0054], ["Ti", "2a", 0.0001, 0, 0.499], ["Ti", "2a", 0.5004, 0, -0.0019], ["Ti", "2a", 0.4931, 0, 0.4966], ["Ti", "4b", 0.1138, 0.2502, 0.3061], ["Ti", "4b", 0.113, 0.2503, 0.8076], ["Ti", "4b", 0.1664, 0.0934, 0.3276], ["Ti", "4b", 0.169, 0.0921, 0.8355], ["Ti", "4b", 0.1689, 0.4073, 0.3348], ["Ti", "4b", 0.1695, 0.4068, 0.8338], ["Ti", "4b", 0.442, 0.1569, 0.9697], ["Ti", "4b", 0.4419, 0.1568, 0.4697], ["Ti", "4b", 0.4456, 0.343, 0.4723], ["Ti", "4b", 0.4416, 0.3444, 0.9693], ["O", "2a", 0.0683, 0, 0.2948], ["O", "2a", 0.0657, 0, 0.7689], ["O", "2a", 0.5733, 0, 0.2877], ["O", "2a", 0.5747, 0, 0.7847], ["O", "4b", 0.0363, 0.2491, 0.5177], ["O", "4b", 0.0358, 0.2503, 0.0187], ["O", "4b", 0.1107, 0.0892, 0.0625], ["O", "4b", 0.1131, 0.0888, 0.5486], ["O", "4b", 0.116, 0.4109, 0.0503], ["O", "4b", 0.1085, 0.4098, 0.5609], ["O", "4b", 0.2683, 0.3165, 0.3852], ["O", "4b", 0.2542, 0.1812, 0.3737], ["O", "4b", 0.2537, 0.3181, 0.8731], ["O", "4b", 0.2668, 0.1848, 0.8871], ["O", "4b", 0.3421, 0.4328, 0.9177], ["O", "4b", 0.3553, 0.0683, 0.9283], ["O", "4b", 0.3422, 0.0653, 0.418], ["O", "4b", 0.3602, 0.4336, 0.4304], ["O", "4b", 0.4959, 0.3393, 0.2537], ["O", "4b", 0.5017, 0.1594, 0.2426], ["O", "4b", 0.5011, 0.3407, 0.743], ["O", "4b", 0.4936, 0.1614, 0.7531]], "relaxed_in": "r²SCAN+U (U = 1.4 eV on Ti)", "starting_structure": "a calculated one from the Materials Project"}, "values": {"magnetic_order": "antiferromagnetic", "kind_of_order_is_decided_in_this_method": false, "net_moment_μB_per_formula_unit": 0.0, "site_moments_μB": {"Ti1": [0.04, -0.04], "Ti2": [0.67, -0.67], "Ti3": [0.67, -0.67], "Ti4": [0.66, -0.66], "Ti5": [0.65, -0.65], "Ti6": [0.03, -0.03], "Ti7": [0.64, -0.64], "Ti8": [0.66, -0.66], "Ti10": [0.05, -0.05], "Ti11": [0.65, -0.65], "Ti13": [0.63, -0.63], "O16": [0.03, -0.03]}, "list_of_orders": [{"order": "the ground state's order (spins opposed in none of the Ti11–Ti3 pairs at 3.15 Å, none of the Ti2–Ti8 pairs at 3.16 Å, none of the Ti11–Ti5 pairs at 3.17 Å, all of the Ti3–Ti8 pairs at 3.17 Å, none of the Ti13–Ti4 pairs at 3.18 Å, all of the Ti2–Ti3 pairs at 3.77 Å, all of the Ti4–Ti5 pairs at 3.78 Å and all at 3.81 Å)", "energy_meV_per_magnetic_atom": -2.9}, {"order": "spins opposed in all of the Ti11–Ti3 pairs at 3.15 Å, none of the Ti2–Ti8 pairs at 3.16 Å, half of the Ti11–Ti5 pairs at 3.17 Å, all of the Ti3–Ti8 pairs at 3.17 Å, half of the Ti13–Ti4 pairs at 3.18 Å, all of the Ti2–Ti3 pairs at 3.77 Å, half of the Ti4–Ti5 pairs at 3.78 Å and half at 3.81 Å", "energy_meV_per_magnetic_atom": -1.8}, {"order": "spins opposed in none of the Ti11–Ti3 pairs at 3.15 Å, none of the Ti2–Ti8 pairs at 3.16 Å, all of the Ti11–Ti5 pairs at 3.17 Å, all of the Ti3–Ti8 pairs at 3.17 Å, none of the Ti13–Ti4 pairs at 3.18 Å, all of the Ti2–Ti3 pairs at 3.77 Å, all of the Ti4–Ti5 pairs at 3.78 Å and all at 3.81 Å", "energy_meV_per_magnetic_atom": -1.6}, {"order": "parallel spins", "energy_meV_per_magnetic_atom": 0}, {"order": "spins opposed in none of the Ti11–Ti3 pairs at 3.15 Å, all of the Ti2–Ti8 pairs at 3.16 Å, all of the Ti11–Ti5 pairs at 3.17 Å, all of the Ti3–Ti8 pairs at 3.17 Å, all of the Ti13–Ti4 pairs at 3.18 Å, none of the Ti2–Ti3 pairs at 3.77 Å, none of the Ti4–Ti5 pairs at 3.78 Å and none at 3.81 Å", "energy_meV_per_magnetic_atom": 2.3}]}, "ground_state": {"method": "r²SCAN+U", "program": "dft", "energy_above_hull_meV_per_atom": 0}, "notes_on_the_results": {"notes": ["By their coarse meshes of k-points, the list's energies can be several meV off.", "The magnetic order is undecided, since the lowest states are too close to rank with confidence. One of them has a net moment of 6.0 μB per formula unit, and the values are for another. Spins are opposed in all of the Ti11–Ti4 pairs at 3.16 Å and in none of the Ti11–Ti5 pairs at 3.17 Å. The spins form (1 0 −1) layers 1.2 to 2.4 Å apart, two up and two down. The pairs that O bridges at over 140° are Ti–O–Ti at 3.75 Å (150 to 152°), all parallel.", "This is the lowest state found from 57 collinear starts. The list's distances and energies, per magnetic atom, are from rougher runs with fewer k-points, on the structure relaxed from parallel spins. With the two compared states relaxed and with the full k-points, this state lies 14.8 meV per magnetic atom below parallel spins. In the rougher runs, an opposed order at −1.0 meV per magnetic atom has a gap in r²SCAN+U that is 0.22 eV wider than parallel spins'. The list leaves out further states, from −1.2 up. The atoms that count as magnetic here are 61% of the Ti.", "This order ends lower than in the list, after a relaxation that shifts atoms by up to 0.12 Å.", "The electrons with a U may settle in several states, and this is the lowest that a search found in this cell."]}}